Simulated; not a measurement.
{"formula": "K3Pm2TbTe6", "space_group": "C2/m", "property": "refractive index and optical absorption", "method": {"name": "r²SCAN+rVV10 by independent particles, moved to HSE06's gap, without excitons, local fields, phonons or spin–orbit coupling", "program": "our DFT code", "known_error": "We have no test with 4f electrons held in the core, and in our tests on 54 other crystals with direct gaps over 1.2 eV, it missed the refractive index measured below the gap by 3% on average."}, "notes": ["If p, d or f levels of Te form a band edge, spin–orbit coupling mixes them, which can brighten a weak or forbidden transition, though not one that parity forbids, and can shrink the spread between polarisations. The 4f electrons of Pm and Tb are held in the core, so every transition from or to them is missing, and the real crystal can absorb light below these onsets.", "The onsets share the error of HSE06's gap. In our tests on six semiconductors with 4f electrons in the core, HSE06's gap was narrower than the measured one, mostly an edge of absorption, by 0.35 eV on average and by up to 0.6.", "Coordinates of k are in the reciprocal axes of the conventional cell.", "The remaining notes are on the crystal's structure and ground state.", "Pm and Tb are calculated as trivalent, with their 4f electrons held in the core, so those moments and levels are left out. Their PAW files are pslibrary's, regenerated with an added f projector that was set by agreement with VASP.", "The gap in r²SCAN+rVV10 is typically 20 to 30% too narrow, by our tests.", "With spin–orbit coupling a gap in r²SCAN+rVV10 is usually too narrow, so it needn't be nearer the real one than the gap without.", "The ground state's values with spin–orbit coupling are our DFT code's without it, plus the changes that VASP finds in r²SCAN, since our DFT code can't add it with our PAW files that hold 4f electrons in the core."], "caution": "Some of these results are doubtful; see the notes after them.", "values": {"refractive_index_at_long_wavelengths": 2.51, "electronic_permittivity": 6.29, "refractive_index_at_589_nm": 2.84, "refractive_index_at_589_nm_by_polarisation": {"perpendicular to the ab plane": 2.6, "along b": 2.94, "along a": 2.95}, "birefringence_at_long_wavelengths": 0.184, "birefringence_at_589_nm": 0.341, "abbe_number": null, "onset_of_direct_absorption_at_1_per_μm_eV": 2.73, "onset_above_band_gap_eV": 0.86, "onset_of_direct_absorption_at_10_per_μm_eV": 2.84, "direct_absorption_at_589_nm_per_μm": 0, "efficiency_of_an_ideal_solar_cell_0.5_μm_thick_by_direct_absorption_percent": 5.4}, "structure": {"cell": {"a": 7.84, "b": 13.58, "c": 8.518, "beta": 107.87}, "sites": [["K", "2a", 0, 0, 0], ["K", "4g", 0, 0.3316, 0], ["Pm", "4h", 0, 0.1664, 0.5], ["Tb", "2d", 0, 0.5, 0.5], ["Te", "4i", 0.2438, 0, 0.7159], ["Te", "8j", 0.2358, 0.3358, 0.7152]], "relaxed_in": "r²SCAN+rVV10", "starting_structure": "a calculated one from the Alexandria database"}, "ground_state": {"method": "r²SCAN+rVV10", "program": "our DFT code", "energy_above_hull_meV_per_atom": 1, "magnetic_order_without_4f_moments": "none"}, "notes_on_the_results": {"notes": ["Every transition is moved up by 0.40 eV, which makes the least direct gap 2.49 eV, as in HSE06. The band gap in HSE06 is 1.87 eV, and without phonons nothing is absorbed between the two.", "The transition across r²SCAN+rVV10's least direct gap, at a point near k = (0, 0.84, 0), is forbidden or nearly so: its Kane energy 2|p|²/m is under 0.01 eV. The first transition at that point whose mean Kane energy is 1 eV or more lies 0.43 eV higher.", "Some polarisation reaches 1 per μm at 2.72 eV, and at 2.84 eV all of them do, a spread of 0.12 eV. The first polarisation lies along a and the last perpendicular to the ab plane, 89° apart.", "Up to 9 eV, the mean ε₂, smoothed by 0.1 eV, has peaks of 12 at 3.1 eV and 9.4 at 5.3 eV.", "The mean index rises by 0.4457 from 656 to 486 nm, for an Abbe number of 4.1, which doesn't count, since the crystal absorbs at or near those wavelengths.", "Sunlight (AM1.5G) offers 17.8 mA/cm² above the band gap of 1.87 eV, of which a film 500 nm thick on a mirror, with no reflection at its front, absorbs 3.8 by direct transitions. With only the radiative loss of a perfect absorber with that gap, a film's efficiency would be 5.4%. With so indirect a gap a real film also absorbs with a phonon's help, as silicon does, and could be far more efficient.", "Spin–orbit coupling, which is left out, narrows the least direct gap by an estimated 0.12 eV, and may move the onsets by as much.", "The remaining notes are on the crystal's structure and ground state.", "The ground state's band edges weren't searched for again with spin–orbit coupling, so its gap with that may be too wide."]}, "run_times": {"this_property": ["Our DFT code, HSE06 single point with band energies (12 atoms, 3×3×3 k-mesh, bands at 8 k-points): 4.8 min on 16 vCPUs (Intel Xeon).", "Our DFT code, r²SCAN+rVV10 single point with independent-particle optics (12 atoms, 36 k-points, 167 bands, k·p interpolation between the k-points): 3.0 min on 4 vCPUs (Intel Xeon).", "Our DFT code, r²SCAN+rVV10 single point with independent-particle optics (12 atoms, 36 k-points, 1 k-point for the optics, 40 empty bands): 82 s on 4 vCPUs (Intel Xeon).", "Together these used 95 vCPU-minutes."]}}